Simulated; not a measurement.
{"formula": "V6IrGe", "space_group": "Pm-3", "property": "Mössbauer parameters", "of": {"nucleus": "193Ir"}, "method": {"name": "r²SCAN", "program": "dft", "known_error": "In our tests its isomer shifts missed 7 measured ones by 0.12 mm/s on average, of a range of 2.5, but none was in an alloy."}, "notes": ["The parameters are for atoms at rest. They are calculated with harder PAW data than usual. Velocities are for the γ ray of 73 keV.", "The isomer shift is against Ir metal, from the density at the nucleus by a straight line that is fitted to the measured shifts of 7 sites. So few sites make the known error itself unsure, and five of them are complex ions, which we calculated in salts of our own choice.", "The values leave out spin–orbit coupling."], "structure": {"cell": {"a": 4.748}, "sites": [["V", "6f", 0.2472, 0, 0.5], ["Ir", "1a", 0, 0, 0], ["Ge", "1b", 0.5, 0.5, 0.5]], "relaxed_in": "r²SCAN", "starting_structure": "a calculated one, made by putting other elements into a structure from the Materials Project or the Crystallography Open Database and relaxing it with the learned potential PET-OMat"}, "values": {"sites": {"Ir": {"isomer_shift_mm_per_s": 2.44, "quadrupole_splitting_mm_per_s": 0}}}, "ground_state": {"method": "r²SCAN", "program": "dft", "energy_above_hull_meV_per_atom": 22, "magnetic_order": "none"}, "notes_on_the_results": {"notes": ["By Löwdin's projections, Ir's d orbitals hold 7.85 electrons. These counts move charge from anions to cations, so they compare only between sites with like neighbours, and to about 0.03 electron."]}, "run_times": {"this_property": ["r²SCAN single point with electric field gradients (8 atoms, 3,456 k-points, 800 eV cutoff): 19 s on 16 vCPUs (AMD EPYC).", "r²SCAN single point with electric field gradients (8 atoms, 2,000 k-points, 800 eV cutoff): 46 s on 4 vCPUs (AMD EPYC).", "r²SCAN single point (8 atoms, 864 k-points): 13 s on 4 vCPUs (AMD EPYC).", "Together these used 9.0 vCPU-minutes."]}}